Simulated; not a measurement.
{"formula": "Mg3SnTe4", "space_group": "P2/c", "property": "effective masses", "method": {"name": "r²SCAN+rVV10 without spin–orbit coupling or phonons, as the bare bands' conductivity masses, averaged over each edge's carriers at 300 K", "program": "The DFT code and BoltzTraP2 26.3.1", "known_error": "In our tests against HSE06 with spin–orbit coupling, r²SCAN's mean masses were 8% off for the electrons of 12 semiconductors and 13% off for the holes of nine, which were mostly too light."}, "notes": ["A carrier's mass is the harmonic mean over directions.", "The distance to the next band is the least at one k-point, among the states within 0.1 eV of the edge.", "Spin–orbit coupling on its heavy atoms can change the masses markedly.", "Coordinates of k are in the reciprocal axes of the conventional cell.", "The remaining notes are on the crystal's structure and ground state.", "Without spin–orbit coupling, a narrow gap in r²SCAN+rVV10 of a compound of Sb, Te, Hg or Tl can be too wide as well as too narrow."], "values": {"electron_mass_mₑ": 0.29, "electron_masses_by_direction_mₑ": {"at 3° from [10−1]": 0.18, "along b": 0.38, "at 3° from [101]": 0.43}, "electron_density_of_states_mass_mₑ": 0.48, "effective_density_of_conduction_states_at_300_K_per_cm3": 8.4e+18, "conduction_bottom_at": "near k = (0.34, 0, −0.33)", "distance_to_the_next_conduction_band_eV": 0.82, "hole_mass_mₑ": 0.46, "hole_masses_by_direction_mₑ": {"at 7° from [10−1]": 0.36, "at 7° from [101]": 0.41, "along b": 0.78}, "hole_density_of_states_mass_mₑ": 1.2, "effective_density_of_valence_states_at_300_K_per_cm3": 3.4e+19, "valence_top_at": "near k = (0.12, 0.23, 0.11)", "distance_to_the_next_valence_band_eV": 0.22}, "structure": {"cell": {"a": 7.409, "b": 8.557, "c": 7.401, "beta": 109.41}, "sites": [["Mg", "2e", 0, 0.1234, 0.25], ["Mg", "2e", 0, 0.6264, 0.25], ["Mg", "2f", 0.5, 0.8768, 0.25], ["Sn", "2f", 0.5, 0.3737, 0.25], ["Te", "4g", 0.2348, 0.3664, 0.501], ["Te", "4g", 0.2463, 0.1176, 0.9911]], "relaxed_in": "r²SCAN+rVV10", "starting_structure": "a calculated one from the Alexandria database"}, "ground_state": {"method": "r²SCAN+rVV10", "program": "dft", "energy_above_hull_meV_per_atom": 49, "magnetic_order": "none"}, "run_times": {"this_property": ["r²SCAN+rVV10 single point with band energies, 7 runs (16 atoms, 60 k-points): from 8 s (bands at 1 k-point) to 34 s (bands at 320 k-points) on 16 vCPUs (AMD EPYC), summing to 3.0 min.", "BoltzTraP2, band interpolation and Boltzmann transport (16 atoms, 4 bands, 790 irreducible k-points): 22 s on 4 vCPUs (AMD EPYC).", "Together these used 49 vCPU-minutes."]}}